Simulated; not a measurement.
{"formula": "Na3Sb", "space_group": "Fm-3m", "property": "Bader charges", "method": {"name": "r²SCAN+rVV10, with Bader's analysis of the density", "program": "our DFT code", "known_error": "In our tests on over 100 crystals, our DFT code's and VASP's mean charges of an element differed by 0.01 e in the median, and by about 0.3 e at most, in perchlorates, where our DFT code's match a calculation with all the electrons."}, "notes": ["A Bader charge is not an oxidation state: in a salt it's usually smaller, and in an alloy it also counts how the atoms share the space.", "Our own script averages the atoms' charges, and gives any maximum of the density on a bond between two like atoms of a non-metal or metalloid to those atoms.", "The values leave out spin–orbit coupling.", "The remaining notes are on the crystal's structure and ground state.", "Without spin–orbit coupling, a narrow gap in r²SCAN+rVV10 of a compound of Sb, Te, Hg or Tl can be too wide as well as too narrow.", "With spin–orbit coupling a gap in r²SCAN+rVV10 is usually too narrow, so it needn't be nearer the real one than the gap without."], "values": {"mean_charges_e": {"Na": 0.78, "Sb": -2.33}, "mean_basin_volumes_Å3": {"Na": 11.0, "Sb": 69.3}}, "structure": {"cell": {"a": 7.427}, "sites": [["Na", "4a", 0, 0, 0], ["Na", "8c", 0.25, 0.25, 0.25], ["Sb", "4b", 0.5, 0.5, 0.5]], "relaxed_in": "r²SCAN+rVV10", "starting_structure": "a calculated one from the Materials Cloud three-dimensional crystals database, as copied in the data set Massive Atomic Diversity"}, "ground_state": {"method": "r²SCAN+rVV10", "program": "our DFT code", "energy_above_hull_meV_per_atom": 15, "magnetic_order": "none"}, "notes_on_the_results": {"notes": ["The remaining notes are on the crystal's structure and ground state.", "The crystal lies 15 meV per atom above another structure of this formula, a measured one (COD 1010292) in space group P6_3/mmc."]}, "run_times": {"this_property": ["Our DFT code, r²SCAN+rVV10 single point with Bader charges (4 atoms, 7×7×7 k-mesh): 6 s on 4 vCPUs (AMD EPYC)."]}}